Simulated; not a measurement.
{"formula": "Hf2VGe2", "space_group": "P4/mbm", "property": "Bader charges", "method": {"name": "r²SCAN, with Bader's analysis of the density", "program": "our DFT code", "known_error": "In our tests on over 100 crystals, our DFT code's and VASP's mean charges of an element differed by 0.01 e in the median, and by about 0.3 e at most, in perchlorates, where our DFT code's match a calculation with all the electrons."}, "notes": ["A Bader charge is not an oxidation state: in a salt it's usually smaller, and in an alloy it also counts how the atoms share the space.", "Our own script averages the atoms' charges, and gives any maximum of the density on a bond between two like atoms of a non-metal or metalloid to those atoms.", "Electrons between the atoms, as in an electride, count as an atom's unless the density has a maximum there.", "The values leave out spin–orbit coupling.", "The remaining notes are on the crystal's structure and ground state.", "r²SCAN can give a metal moments that are too large, or that the real one lacks, and can choose the wrong order."], "values": {"mean_charges_e": {"Hf": 1.35, "V": 0.54, "Ge": -1.62}, "mean_basin_volumes_Å3": {"Hf": 15.2, "V": 14.4, "Ge": 20.9}}, "structure": {"cell": {"a": 6.745, "c": 3.808}, "sites": [["Hf", "4g", 0.1717, 0.6717, 0], ["V", "2b", 0, 0, 0.5], ["Ge", "4h", 0.3661, 0.8661, 0.5]], "relaxed_in": "r²SCAN", "starting_structure": "a calculated one from the Alexandria database"}, "ground_state": {"method": "r²SCAN", "program": "our DFT code", "energy_above_hull_meV_per_atom": 47, "magnetic_order": "antiferromagnetic"}, "run_times": {"this_property": ["Our DFT code, r²SCAN single point with Bader charges (20 atoms, 256 k-points, spin-polarised): 81 s on 16 vCPUs (AMD EPYC)."]}}